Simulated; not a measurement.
{"formula": "Ca2As", "space_group": "I4/mmm", "property": "phonon spectrum", "method": {"name": "harmonic phonons by finite displacements in r²SCAN+rVV10", "program": "The DFT code for the forces and phonopy 4.13 for the interpolation, with our own scripts for the force constants and sums", "known_error": "In our tests on crystals that r²SCAN makes metals without moments, the entropy at 298 K was typically 2% from the measured one and at worst 13% too low (13 crystals), the highest optical frequency at Γ, without any longitudinal shift, typically 4% and at worst 14% (14), and the zone's boundary wasn't tested."}, "notes": ["The force constants are from frozen waves at 10 distinct wavevectors, on a superlattice that is at least 12 Å across.", "The electrons are smeared by 0.15 eV, which weakens any anomaly that comes from the Fermi surface.", "The sums over the modes are given whether or not the crystal survives to each temperature, and leave out anharmonicity, thermal expansion and the electrons' part.", "The k-points can move a metal's low modes far: in our tests a denser mesh raised one by half in one metal, and made a large imaginary one real in another.", "An instability that the Fermi surface causes between the calculated wavevectors could be missed, as could a weak one to a uniform strain.", "The Debye temperature is that of a Debye spectrum with the same mean frequency, and can lie far from the usual one, which rests on the sound waves.", "The dispersion's lines are in the reciprocal axes of the conventional cell, and run from Γ up to the wave that doubles the primitive cell. A point with * is interpolated, which is least sure for the lowest branches, and can make a real mode imaginary.", "Wavevectors q are in the reciprocal axes of the conventional cell."], "caution": "Some of these results are doubtful; see the notes after them.", "structure": {"cell": {"a": 4.529, "c": 15.754}, "sites": [["Ca", "4c", 0, 0.5, 0], ["Ca", "4e", 0, 0, 0.179], ["As", "4e", 0, 0, 0.3656]], "relaxed_in": "r²SCAN+rVV10", "starting_structure": "a calculated one from the Materials Project"}, "values": {"has_imaginary_modes": false, "highest_frequency_cm-1": 280, "optical_frequencies_at_gamma_cm-1": [96, 96, 99, 99, 116, 133, 133, 145, 145, 165, 181, 204, 228, 248, 248], "frequencies_at_zone_boundary_cm-1": {"q = (0, 0, 1)": [53, 53, 76, 76, 106, 106, 116, 120, 121, 128, 128, 146, 146, 177, 223, 231, 248, 248], "q = (1/2, 1/2, 0)": [53, 82, 92, 94, 107, 114, 117, 119, 126, 131, 131, 150, 163, 175, 195, 204, 264, 280], "q = (1/2, 0, 1/2)": [87, 91, 95, 99, 105, 110, 112, 122, 130, 140, 153, 182, 184, 201, 207, 217, 225, 233]}, "dispersion_cm-1": {"(ζ, 0, 0)": {"ζ = 0": [0, 0, 0, 96, 96, 99, 99, 116, 133, 133, 145, 145, 165, 181, 204, 228, 248, 248], "ζ = 1/4*": [54, 59, 86, 97, 104, 106, 110, 116, 125, 144, 154, 159, 167, 183, 202, 229, 237, 244], "ζ = 1/2": [87, 87, 95, 104, 105, 112, 113, 121, 124, 147, 147, 184, 186, 199, 206, 217, 225, 233], "ζ = 3/4*": [70, 75, 82, 92, 105, 109, 118, 121, 128, 134, 143, 158, 162, 193, 222, 222, 237, 237], "ζ = 1": [53, 53, 76, 76, 106, 106, 116, 120, 121, 128, 128, 146, 146, 177, 223, 231, 248, 248]}, "(ζ, ζ, 0)": {"ζ = 0": [0, 0, 0, 96, 96, 99, 99, 116, 133, 133, 145, 145, 165, 181, 204, 228, 248, 248], "ζ = 1/8*": [39, 42, 62, 98, 99, 101, 112, 116, 126, 141, 143, 159, 167, 181, 204, 228, 232, 255], "ζ = 1/4": [70, 75, 96, 99, 99, 99, 116, 119, 131, 135, 154, 159, 178, 190, 192, 220, 223, 268], "ζ = 3/8*": [68, 87, 91, 94, 111, 116, 116, 119, 128, 134, 136, 151, 170, 171, 194, 210, 254, 275], "ζ = 1/2": [53, 82, 92, 94, 107, 114, 117, 119, 126, 131, 131, 150, 163, 175, 195, 204, 264, 280]}, "(0, 0, ζ)": {"ζ = 0": [0, 0, 0, 96, 96, 99, 99, 116, 133, 133, 145, 145, 165, 181, 204, 228, 248, 248], "ζ = 1/4*": [17, 17, 33, 93, 93, 102, 102, 116, 132, 132, 145, 145, 164, 183, 204, 230, 248, 248], "ζ = 1/2": [33, 33, 64, 87, 87, 104, 104, 116, 131, 131, 146, 146, 157, 181, 210, 232, 248, 248], "ζ = 3/4*": [46, 46, 80, 80, 94, 106, 106, 116, 129, 129, 143, 146, 146, 178, 219, 232, 248, 248], "ζ = 1": [53, 53, 76, 76, 106, 106, 116, 120, 121, 128, 128, 146, 146, 177, 223, 231, 248, 248]}}, "density_of_states": {"bin_width_cm-1": 20, "percent_of_modes": [0, 0, 1, 6, 13, 18, 15, 12, 5, 8, 8, 6, 5, 2]}, "mean_frequency_cm-1": 146, "mean_frequency_by_element_cm-1": {"Ca": 158, "As": 120}, "debye_temperature_of_the_mean_frequency_K": 279, "widest_gap_cm-1": 0, "zero_point_energy_meV_per_atom": 27.1, "vibrational_free_energy_meV_per_atom": {"50 K": 27, "100 K": 22, "200 K": 1, "298 K": -31, "600 K": -174, "1000 K": -423}, "vibrational_entropy_J_per_K_mol_atoms": {"50 K": 3.7, "100 K": 12.7, "200 K": 26.9, "298 K": 36.2, "600 K": 53.2, "1000 K": 65.8}, "isochoric_heat_capacity_J_per_K_mol_atoms": {"50 K": 8.4, "100 K": 17.4, "200 K": 22.6, "298 K": 23.8, "600 K": 24.7, "1000 K": 24.8}, "isochoric_specific_heat_at_298_K_J_per_g_K": 0.461, "mean_on_site_force_constant_N_per_m": {"Ca": 67, "As": 69}, "rms_displacement_along_one_axis_at_298_K_Å": {"Ca": 0.112, "As": 0.096}, "rms_displacement_along_one_axis_at_0_K_Å": {"Ca": 0.056, "As": 0.045}, "rms_displacement_by_axis_at_298_K_Å": {"Ca": {"c": 0.105, "perpendicular to c": 0.115}, "As": {"c": 0.082, "perpendicular to c": 0.103}}}, "ground_state": {"method": "r²SCAN+rVV10", "program": "dft", "energy_above_hull_meV_per_atom": 47, "magnetic_order": "none"}, "notes_on_the_results": {"notes": ["The zone's boundary is listed only where a wave doubles the cell. The softest mode there has 63% of its kinetic energy on As and 37% on Ca, and moves the atoms mostly perpendicular to c.", "The spectrum has no gap wider than 6 cm⁻¹.", "It's calculated as a metal, without LO–TO splitting, so if the real crystal has a gap, the top of each band of modes may be too low."]}, "run_times": {"this_property": ["r²SCAN+rVV10 single point (6 atoms, 512 k-points): 14 s on 4 vCPUs (AMD EPYC).", "r²SCAN+rVV10 single point, 39 runs: from 16 s (6 atoms, 512 k-points) to 94 s (24 atoms, 128 k-points) on 16 vCPUs (AMD EPYC), summing to 34 min.", "phonopy, phonon spectrum and thermal properties from given force constants (6 atoms): 2 s on 4 vCPUs (AMD EPYC).", "phonopy, phonon density of states from given force constants (6 atoms): 2 s on 4 vCPUs (AMD EPYC).", "phonopy, phonon dispersion from given force constants (6 atoms): 2 s on 4 vCPUs (AMD EPYC).", "Together these used 9.0 vCPU-hours."]}}